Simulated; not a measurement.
{"formula": "C4H2O3", "space_group": "P2_12_12_1", "property": "orbital make-up of the electronic states", "method": {"name": "r²SCAN+rVV10, with Löwdin's projections of the states", "program": "our DFT code", "known_error": "In our tests on 61 crystals, our DFT code and VASP agreed within 0.05 eV on a centre and 1 point on a share nine times in ten, but another choice of orbitals often changes a share by 10 to 60% of itself, and typically moves a centre by 0.1 eV, or by 0.3 for an early metal's d and 0.7 for a metal's p."}, "notes": ["Our DFT code projects the states on free atoms' orbitals, made orthogonal by Löwdin's method, and our own script averages over energy, so counts and shares are approximate.", "A shell's centre is the mean energy of the middle 80% of its filled states, over all its element's atoms, and its marks are the means around their 10% and 90% points. Its count includes its share of the bonds, so a formally empty shell has one too.", "What a shell has below the lowest energy that is counted, as in the 2s bands of N, O and F, is left out, so its count can be short.", "Energies are from the valence-band top, and states are counted down to −12 eV. A shell may have gaps between its marks, so its centre is a mean and needn't be a level. Weight in a distant band can pull a mark far out, and the centre too.", "The shares of the highest filled and the lowest empty state are means over any states that are degenerate with them. Those within 0.3 eV can differ, since a flatter band nearby can outweigh that state.", "The rest of the states lies in shells that aren't named, such as most elements' outer s, or in no orbital, as between the atoms.", "The remaining notes are on the crystal's structure and ground state.", "In a crystal of molecules, the gap in r²SCAN+rVV10 was typically 35 to 45% narrower than by G₀W₀ in our tests."], "values": {"filled_shells": {"C 2p": {"electrons_per_atom": 2.4, "centre_eV": -4.91, "lower_mark_eV": -9.4, "upper_mark_eV": -0.9}, "H 1s": {"electrons_per_atom": 0.7, "centre_eV": -5.73, "lower_mark_eV": -9.5, "upper_mark_eV": -3.5}, "O 2p": {"electrons_per_atom": 4.5, "centre_eV": -3.37, "lower_mark_eV": -7.9, "upper_mark_eV": -0.4}}, "shares_within_0.3_eV_of_the_valence_band_top_percent": {"O 2p": 83, "C 2p": 12, "H 1s": 2, "the rest": 3}, "shares_within_0.3_eV_of_the_conduction_band_bottom_percent": {"C 2p": 69, "O 2p": 29, "the rest": 2}, "shares_of_the_highest_filled_state_percent": {"O 2p": 84, "C 2p": 12, "H 1s": 2, "the rest": 2}, "shares_of_the_lowest_empty_state_percent": {"C 2p": 70, "O 2p": 28, "the rest": 2}}, "structure": {"cell": {"a": 5.231, "b": 6.824, "c": 10.91}, "sites": [["C", "4a", 0.0572, 0.0499, 0.4762], ["C", "4a", 0.1223, 0.9403, 0.8359], ["C", "4a", 0.1619, 0.1821, 0.2952], ["C", "4a", 0.1842, 0.0191, 0.9436], ["H", "4a", 0.049, 0.4563, 0.7179], ["H", "4a", 0.0761, 0.1161, 1.0019], ["O", "4a", 0.027, 0.6755, 0.1154], ["O", "4a", 0.0752, 0.5141, 0.937], ["O", "4a", 0.1331, 0.2759, 0.2034]], "relaxed_in": "r²SCAN+rVV10", "starting_structure": "a measured one from the Crystallography Open Database"}, "ground_state": {"method": "r²SCAN+rVV10", "program": "our DFT code", "energy_above_hull_meV_per_atom": 284, "magnetic_order": "none"}, "notes_on_the_results": {"notes": ["The remaining notes are on the crystal's structure and ground state.", "Its volume ends 6% smaller than in the measured structure from which it began. The calculation leaves out thermal and zero-point expansion."]}, "run_times": {"this_property": ["Our DFT code, r²SCAN+rVV10 single point with density of states (36 atoms, 60 k-points, 440-point k-mesh for the density of states): 90 s on 16 vCPUs (AMD EPYC)."]}}